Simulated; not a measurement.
{"formula": "Sr2ScPd3Sb4", "space_group": "P-4m2", "property": "orbital make-up of the electronic states", "method": {"name": "r²SCAN, with Löwdin's projections of the states", "program": "our DFT code", "known_error": "In our tests on 61 crystals, our DFT code and VASP agreed within 0.05 eV on a centre and 1 point on a share nine times in ten, but another choice of orbitals often changes a share by 10 to 60% of itself, and typically moves a centre by 0.1 eV, or by 0.3 for an early metal's d and 0.7 for a metal's p."}, "notes": ["Our DFT code projects the states on free atoms' orbitals, made orthogonal by Löwdin's method, and our own script averages over energy, so counts and shares are approximate.", "A shell's centre is the mean energy of the middle 80% of its filled states, over all its element's atoms, and its marks are the means around their 10% and 90% points. Its count includes its share of the bonds, so a formally empty shell has one too.", "Energies are from the Fermi level, and states are counted down to −12 eV, or −17 for Sc 3d, Sb 5s and Sb 5p. A shell may have gaps between its marks, so its centre is a mean and needn't be a level. Weight in a distant band can pull a mark far out, and the centre too.", "Densities of states are of both spins, and are converged to about 5%, except beside narrow peaks and in dips. Those at the Fermi level are averaged over about 0.1 eV, so beside a steep edge they take in its tail.", "The rest of the states lies in shells that aren't named, such as most elements' outer s, or in no orbital, as between the atoms. Most metals' empty p shells aren't projected on, so their neighbours' counts and shares take in part of that weight.", "The empty d shell of Sr is projected on for the shares, and not for the counts.", "The d shells of Sr and Sc are wide enough to take in part of the neighbours' states, so their weight in the filled states and at the Fermi level can be too high.", "These states are calculated without spin–orbit coupling, which would split Sb 5p."], "values": {"filled_shells": {"Sc 3d": {"electrons_per_atom": 1.8, "centre_eV": -1.77, "lower_mark_eV": -5.5, "upper_mark_eV": -0.3}, "Pd 4d": {"electrons_per_atom": 9.4, "centre_eV": -3.06, "lower_mark_eV": -4.5, "upper_mark_eV": -1.4}, "Sb 5s": {"electrons_per_atom": 1.7, "centre_eV": -9.53, "lower_mark_eV": -11.2, "upper_mark_eV": -4.3}, "Sb 5p": {"electrons_per_atom": 3.9, "centre_eV": -3.0, "lower_mark_eV": -5.4, "upper_mark_eV": -0.7}}, "states_at_the_fermi_level_per_eV_per_atom": 0.49, "mean_states_per_eV_per_atom_in_ranges_from_the_fermi_level": {"−1.5 to 0 eV": 0.59, "−0.3 to 0 eV": 0.5, "0 to 0.3 eV": 0.23, "0 to 1.5 eV": 0.36}, "shares_at_the_fermi_level_percent": {"Sb 5p": 40, "Pd 4d": 28, "Sc 3d": 14, "Sr 4d": 8, "Sb 5s": 4, "the rest": 5}, "states_at_the_fermi_level_per_eV_per_atom_of_its_element": {"Sr 4d": 0.2, "Sc 3d": 0.7, "Pd 4d": 0.46, "Sb 5s": 0.054, "Sb 5p": 0.5}}, "structure": {"cell": {"a": 4.573, "c": 11.722}, "sites": [["Sr", "2g", 0, 0.5, 0.259], ["Sc", "1a", 0, 0, 0], ["Pd", "1b", 0.5, 0.5, 0], ["Pd", "2g", 0, 0.5, 0.6254], ["Sb", "1c", 0.5, 0.5, 0.5], ["Sb", "1d", 0, 0, 0.5], ["Sb", "2g", 0, 0.5, 0.8568]], "relaxed_in": "r²SCAN", "starting_structure": "a calculated one from the Alexandria database"}, "ground_state": {"method": "r²SCAN", "program": "our DFT code", "energy_above_hull_meV_per_atom": 71, "magnetic_order": "none"}, "notes_on_the_results": {"notes": ["Within 1.5 eV of the Fermi level the density of states, per eV and atom and averaged over about 0.1 eV, is highest (0.82) at the lower end of that range. Within 1.5 eV of the Fermi level it is lowest (0.073) at +0.30 eV."]}, "run_times": {"this_property": ["Our DFT code, r²SCAN single point with density of states, 2 runs (10 atoms, 192 k-points, 1,176-point k-mesh for the density of states): 50 to 68 s each on 16 vCPUs (Intel Xeon).", "Of these, the runs added for the analysis of the shells (methods run: r²SCAN) used 13 vCPU-minutes.", "Of these, the runs added for the analysis of the Fermi level (methods run: r²SCAN) used 18 vCPU-minutes.", "A calculation may also rest on runs that weren't added for it."]}}